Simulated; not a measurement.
{"formula": "La5Ir2O12", "space_group": "C2/m", "property": "barrier to an ion's migration", "of": {"ion": "La", "charge": 3, "mechanism": "interstitial", "path": "the easiest"}, "method": {"name": "r²SCAN in a supercell, on paths from nudged elastic bands in the learned potential PET-OMat", "program": "The DFT code, with UPET 0.3.1 and ASE 3.30 for the paths", "known_error": "For insulators' own interstitials we have compared only four barriers with measurements, and plain r²SCAN was 0.2 to 0.4 eV too low for F in three fluorites, and 0.06 for Ag in AgBr; none of those tests was on a magnet."}, "notes": ["Within one search, any second potential only recalculates the energies, with no atom moved, and its figures aren't given here.", "The values leave out spin–orbit coupling.", "The remaining notes are on the crystal's structure and ground state.", "The magnetic orders were compared without spin–orbit coupling, which is strong on Ir, and can change which is lowest.", "r²SCAN can choose the wrong magnetic order, or give one to a crystal that really has none."], "caution": "Some of these results are doubtful; see the notes after them.", "structure": {"cell": {"a": 12.89, "b": 6.2, "c": 7.67, "beta": 107.08}, "sites": [["La", "2a", 0, 0, 0], ["La", "4i", 0.3055, 0, 0.6646], ["La", "4i", 0.3069, 0, 0.1424], ["Ir", "4h", 0, 0.2464, 0.5], ["O", "4i", -0.0002, 0, 0.3353], ["O", "4i", 0.4989, 0, 0.6676], ["O", "8j", 0.1537, 0.2476, 0.0776], ["O", "8j", 0.159, 0.2627, 0.5792]], "relaxed_in": "r²SCAN", "starting_structure": "a calculated one from the Alexandria database"}, "values": {"barrier_eV": null}, "ground_state": {"method": "r²SCAN", "program": "dft", "energy_above_hull_meV_per_atom": 0, "magnetic_order": "antiferromagnetic"}, "notes_on_the_results": {"notes": ["No barrier is given, since with the charge of La as a simple ion, the saddle's supercell has no gap left, so either that isn't its charge or the supercell is too small.", "The search ran in the learned potential PET-OMat, in a supercell of 76 atoms that repeats every 9.9 Å, with the crystal's lattice held. The interstitial is made by adding La³⁺, against a uniform background charge. A real interstitial may take a lower charge than that.", "As the potential relaxes it in this supercell, without DFT, the interstitial can rest in several forms. Form A is at (0.00, 0.50, 0.00), with 6 O at 2.35 to 2.45 Å and 6 La at 3.26 to 3.45 Å. Form B, which is 0.83 eV higher, is at (0.35, 0.50, 0.65), with 5 O at 2.27 to 2.51 Å, 2 more O at 2.67 Å, 2 Ir at 3.00 Å and 5 La at 3.07 to 3.33 Å. Form C, which is 1.48 eV higher, is at (0.13, 0.00, 0.79), with 5 O at 2.21 to 2.48 Å, 2 more O at 3.03 Å, 2 Ir at 2.92 Å and 5 La at 3.04 to 3.37 Å.", "Energies are counted from the interstitial's lowest form, and the potential's values, in the same supercell, are in brackets. Those values, all of the potential's other figures below and the lengths of the hops come from structures that the potential relaxed and DFT didn't. The interstitial's hops calculated in r²SCAN are one from form A to form B, in which 2 atoms move, but not in step, by 3.02 and 2.63 Å, with its saddle at 2.31 eV (2.07); one from form B to form B, in which 2 atoms move together, by 2.83 and 2.83 Å, at 2.72 eV (2.10).", "The potential's own energies, on structures that it relaxed and DFT didn't, give 2.10 eV in this supercell. DFT has no energy for the saddle that limits the path, so none of its figures counts as a value.", "The potential's own figures are also in doubt, since the top of a hop that may decide the barrier changes from 2.25 to 1.73 eV between supercells of 76 and 304 atoms.", "The remaining notes are on the crystal's structure and ground state.", "The ground state's band edges weren't searched for again with spin–orbit coupling, so its gap with that may be too wide.", "Without a U, the gap in r²SCAN of a compound with moments on an open d shell can be several times too narrow."]}, "run_times": {"this_property": ["The learned potential PET-OMat, relaxations and nudged elastic bands for an interstitial's hops, then single points of the smaller cell in MACE-MPA-0 (77 atoms, at least 25 paths, minima and saddles relaxed again with 305 atoms): 3.9 h on 16 vCPUs (AMD EPYC).", "The learned potential PET-OMat, finite-difference Hessian to precondition DFT's steps, 3 runs (77 atoms): 63 s each on 4 vCPUs (AMD EPYC), summing to 3.1 min.", "r²SCAN single point, 10 runs (77 atoms, 4 k-points, spin-polarised, charged cell): 26 to 39 s each on 16 vCPUs (AMD EPYC), summing to 5.2 min.", "Together these used 65 vCPU-hours."]}}